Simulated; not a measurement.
{"formula": "LaMn4Am3O12", "space_group": "Pm", "property": "plasma frequency and Fermi velocity", "method": {"name": "r²SCAN+U (U = 1.7 eV on Mn)", "program": "The DFT code and BoltzTraP2 26.3.1", "known_error": "In our tests on 28 metals, its plasma frequencies missed the measured ones by 13% in the median and were mostly too high, most of all in the magnets Fe and FeSn, at 1.7 and 2.6 times the measured."}, "notes": ["BoltzTraP2 interpolated the bands from 649 irreducible k-points. The sums over the Fermi surface are at 300 K, without spin–orbit coupling. The plasma frequency is Drude's, unscreened. All electrons are taken to have one mean free path λ, which isn't calculated. Correlations that make electrons heavier are left out.", "In reality an actinide's 5f bands are much changed by spin–orbit coupling and by correlation, which are left out, so these figures are only a rough guide wherever those bands reach the Fermi level.", "These figures depend on the U, and this method can leave a real Mott insulator metallic.", "These are the figures of the magnetic order that is given, and can change much with that order.", "The remaining notes are on the crystal's structure and ground state.", "Nearly all the compounds of Am from which the hull is built are copies of like elements' compounds, so a missing competing phase is likelier than usual.", "A partly filled 5f shell has several states in r²SCAN, and a calculation can end in one that is up to 0.1 eV per atom above the lowest, with another gap and another ranking of the magnetic orders. In our tests against measurement, r²SCAN bound trivalent americium too weakly, by about 0.8 eV for each Am atom, and tetravalent by 0.4. So it can make americium divalent where it really isn't.", "The ground state's moments on americium are the spins alone, without the orbital moments that spin–orbit coupling brings. In trivalent americium, the usual kind, the orbital moment cancels the spin, so americium may really have no moment.", "r²SCAN puts the filled 5f levels of americium too high and the empty ones too low, which can close a gap, and then makes its magnetic order unreliable.", "r²SCAN+U can choose the wrong magnetic order, or give one to a crystal that really has none."], "caution": "Some of these results are doubtful; see the notes after them.", "structure": {"cell": {"a": 5.441, "b": 7.599, "c": 5.837, "beta": 90.32}, "sites": [["La", "1a", 0.002, 0, -0.001], ["Mn", "2c", 0.0127, 0.2511, 0.5591], ["Mn", "2c", 0.5129, 0.2526, 0.0615], ["Am", "1a", 0.5201, 0, 0.4962], ["Am", "1b", 0.0209, 0.5, 0.1249], ["Am", "1b", 0.5059, 0.5, 0.6238], ["O", "1a", 0.1002, 0, 0.58], ["O", "1a", 0.4388, 0, 0.0824], ["O", "1b", 0.6026, 0.5, 0.0326], ["O", "1b", 0.927, 0.5, 0.5362], ["O", "2c", 0.2211, 0.2944, 0.8841], ["O", "2c", 0.3053, 0.2907, 0.3836], ["O", "2c", 0.7196, 0.2096, 0.7339], ["O", "2c", 0.8033, 0.2147, 0.2416]], "relaxed_in": "r²SCAN+U (U = 1.7 eV on Mn)", "starting_structure": "a guess, made by putting other elements into another crystal's structure, with its cell estimated from like compounds, by learned potentials and a fit to DFT's volumes"}, "values": {"plasma_frequency_eV": 0.35, "rms_fermi_velocity_1e5_m_per_s": 1.1, "resistivity_times_mean_free_path_1e-16_ohm_m2": 499, "lowest_plasma_frequency_eV": 0.23, "highest_plasma_frequency_eV": 0.51, "resistivity_times_mean_free_path_along_best_axis_1e-16_ohm_m2": 280, "resistivity_times_mean_free_path_along_worst_axis_1e-16_ohm_m2": 863, "spin_polarisation_of_current_percent": -58}, "ground_state": {"method": "r²SCAN+U", "program": "dft", "energy_above_hull_meV_per_atom": 15, "magnetic_order": "ferrimagnetic", "kind_of_order_is_decided_in_this_method": false}, "notes_on_the_results": {"notes": ["The plasma frequency is 0.51 eV along b, 0.24 at 7° from [10−1] and 0.23 at 11° from [101], with a root mean square of 0.35.", "The resistivity times λ is 280 × 10⁻¹⁶ Ω m² along b, 782 at 16° from [10−1] and 863 at 20° from [101], with a harmonic mean of 499.", "The mean plasma frequency is 0.16 eV for the majority spin and 0.32 eV for the minority spin, which add in squares. In these sums the two spins have 0.03 and 0.02 states per eV and atom, with root-mean-square velocities of 0.65 and 1.56 × 10⁵ m/s. With one relaxation time, the current's spin polarisation is 58%, in favour of the minority spin.", "In this method it has few carriers, whose number rests on a slight overlap of the bands, so these figures are only rough.", "The remaining notes are on the crystal's structure and ground state.", "The crystal comes out as a metal with its U, which suits insulators: a U favours moments, and an order of charges or orbitals that would open a gap can be missed.", "Spin–orbit coupling takes the ground state's density of states at the Fermi level from 0.05 to 0.25 per eV per atom."]}, "run_times": {"this_property": ["r²SCAN+U single point with band energies, 6 runs (20 atoms, 392 k-points, spin-polarised): from 2.5 min (bands at 100 k-points) to 9.5 min (bands at 256 k-points) on 16 vCPUs, summing to 44 min.", "BoltzTraP2, band interpolation and Boltzmann transport, 3 runs (20 atoms, 13 bands): from 3 s (256 irreducible k-points) to 6 s (100 irreducible k-points) on 4 vCPUs (AMD EPYC), summing to 14 s.", "Together these used 12 vCPU-hours."]}}